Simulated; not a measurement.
{"formula": "MgInAlF6", "space_group": "P312", "property": "band gap's change with temperature", "method": {"name": "the non-adiabatic theory of Allen, Heine and Cardona, with r²SCAN's electrons and harmonic phonons from displaced atoms in a supercell, and a learned potential's thermal expansion", "program": "VASP 6.6.1, with our DFT code for the Born charges, the electronic permittivity and the expansion's effect on the gap; UPET 0.3.1 for the learned potentials; phonopy 4.13.0 to test the phonons; and our own scripts for the force constants, the longest polar waves, Fröhlich's estimate and the expansion", "known_error": "In our tests on tetrahedral group IV, III–V and II–VI semiconductors, 12 slopes near 300 K were typically 12% off measurement, mostly too gentle, and 15 zero-point shifts 40% off (most against the values in Miglio et al., arXiv:2011.12765), mostly too large in size, but other crystals may err far more: in LiH the method missed nearly all of the gap's measured fall from 0 to 300 K."}, "notes": ["Each shift, and each change of the cell, is from the static crystal, whose atoms are at rest. A band edge's shift is positive upward in energy. The edges' wave vectors are the ground state's, and a real or warm crystal may order its valleys otherwise. Excitons, spin–orbit coupling and the phonons' anharmonicity are left out.", "The thermal expansion is by the quasi-harmonic approximation to first order, in the learned potential PET-OMAD, on a structure that the potential relaxed and DFT didn't. Its strains are put on the cell that is given, and DFT gives their effect on the gap.", "Such potentials' expansions are typically 10 to 20% off measurement, and sometimes far more, and they often err on which axis expands more.", "The phonons were calculated in one supercell, of 54 atoms and with one wave vector for its electrons, and interpolated to a mesh of 16×16×12, with a correction for longer polar waves.", "A broadening of the levels by 20 meV leaves the polar phonons' part of the slope unsure by about 20%, and usually too steep.", "The interpolation has the atoms' dipoles but not their quadrupoles, which overstates the piezoelectric coupling to sound, and can steepen the gap's fall by a few hundredths of a meV/K.", "Fröhlich's binding, αħω, is what the field of the polar phonons alone would give a carrier at its band edge, and is only for comparison. Its mass is the square of the mean of √m over directions and over the edge's bands, a polar phonon's energy from the edge.", "A band edge's k is in the reciprocal vectors of the cell that is given.", "The gap at 300 K is the ground state's gap plus the shift, so it has that gap's error.", "The remaining notes are on the crystal's structure and ground state.", "The gap of a halide in r²SCAN is typically 25 to 35% too narrow, by our tests."], "caution": "Some of these results are doubtful; see the notes after them.", "values": {"slope_at_300_K_meV_per_K": -1.77, "zero_point_shift_meV": -585, "shift_at_300_K_meV": -965, "change_from_0_to_300_K_meV": -380, "band_gap_at_300_K_in_r²SCAN_eV": 3.26, "by_vibrations_at_a_fixed_lattice": {"slope_at_300_K_meV_per_K": -1.89, "zero_point_shift_meV": -613, "shift_at_300_K_meV": -1019}, "by_thermal_expansion": {"slope_at_300_K_meV_per_K": 0.12, "zero_point_shift_meV": 29, "shift_at_300_K_meV": 54}, "valence_edge_at_a_fixed_lattice": {"at": "a point near k = (0.33, 0.33, 0.17)", "slope_at_300_K_meV_per_K": 1.17, "zero_point_shift_meV": 367, "shift_at_300_K_meV": 616}, "conduction_edge_at_a_fixed_lattice": {"at": "M", "slope_at_300_K_meV_per_K": -0.72, "zero_point_shift_meV": -246, "shift_at_300_K_meV": -403}, "frohlich_coupling": {"hole": 9.8, "electron": 7.6}, "frohlich_binding_meV": {"hole": 298, "electron": 231}, "frohlich_mass_m_e": {"hole": 1.6, "electron": 0.92}, "mean_electronic_permittivity": 2.3, "mean_static_permittivity": 11.7, "mean_polar_phonon_meV": 31, "mean_phonon_meV": 38, "rms_displacement_along_one_axis_pm": {"F": {"0 K": 6.5, "300 K": 13.4}, "Mg": {"0 K": 5.5, "300 K": 11.8}, "Al": {"0 K": 5.0, "300 K": 11.3}, "In": {"0 K": 5.6, "300 K": 17.8}}, "volume_change_in_a_learned_potential_percent": {"0 K": 0.78, "300 K": 1.6}, "axes_change_at_300_K_in_a_learned_potential_percent": {"a": 0.68, "c": 0.24}}, "structure": {"cell": {"a": 5.108, "c": 6.015}, "sites": [["Mg", "1a", 0, 0, 0], ["In", "1d", "1/3", "2/3", 0.5], ["Al", "1e", "2/3", "1/3", 0], ["F", "6l", 0.3584, 0.0568, 0.8297]], "relaxed_in": "r²SCAN", "starting_structure": "a calculated one from the Alexandria database"}, "ground_state": {"method": "r²SCAN", "program": "our DFT code", "energy_above_hull_meV_per_atom": 49, "band_gap_eV": 4.22, "magnetic_order": "none"}, "notes_on_the_results": {"notes": ["A second learned potential, PET-MAD, gives its own expansion, likewise of a structure that it relaxed, which moves the gap by +29 meV at 0 K and +59 meV at 300 K, with a slope of +0.139 meV/K.", "Halving that mesh moves the shifts at 0 and 300 K by 67 and 3 meV, and the slope by 0.25 meV/K, so they are rough.", "A hole couples so strongly that it may well trap itself, which this theory leaves out.", "An electron couples so strongly that it may well trap itself, which this theory leaves out.", "The valence edge's shift was taken 0.10 Å⁻¹ from it, at the nearest point that the sums' meshes hold, which makes it less sure.", "In VASP's runs for the vibrations, the gap between the wave vectors of the ground state's edges is 4.23 eV before any shift."]}, "run_times": {"this_property": ["Our DFT code, r²SCAN single point, 8 runs (9 atoms): from 6 s (81 k-points) to 10 s (294 k-points) on 4 vCPUs (AMD EPYC), summing to 74 s.", "Our DFT code, r²SCAN DFPT permittivity and Born charges with their ground state (9 atoms, 81 k-points, further k-points of its own for the field's response): 19 s on 4 vCPUs (AMD EPYC).", "The learned potential PET-OMAD, relaxation, and quasi-harmonic phonons in supercells (9-atom unit cell): 2.3 min on 4 vCPUs (AMD EPYC).", "Our DFT code, r²SCAN single point with band energies, 8 runs (9 atoms, 81 k-points): from 5 s (bands at 1 k-point) to 11 s (bands at 41 k-points) on 4 vCPUs (AMD EPYC), summing to 78 s.", "The learned potential PET-MAD, relaxation, and quasi-harmonic phonons in supercells (9-atom unit cell): 2.8 min on 4 vCPUs (AMD EPYC)."]}}